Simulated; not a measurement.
{"material": "amorphous SiO₂/largely crystalline HfO₂ with an oxide layer of 75% Ta and 25% Li", "family": "dipole layers between amorphous silica and largely crystalline hafnia", "design": {"dopant": "Li", "codopant": "Ta", "share": 75}, "added_cations_1e14_per_cm2": {"Li": 1.81, "Ta": 5.44}, "method": "Learned potentials made this structure. NEP89 quenched the two films, and PET-MAD relaxed them, and then, with every mass set to 25 u, melted the middle of the stack at 5000 K, held it at 3200 K for 4.5 ps, cooled it to 1400 K in 9 ps and then to 100 K, and relaxed it. r²SCAN at 500 eV (PAW, Γ point, dipole correction) then relaxed it for up to 12 steps, towards 0.12 eV/Å. Atoms tagged 0 stayed where the potentials put them, and those tagged 2 moved as one body. The undoped stacks' and crystalline oxides' values were calculated beforehand in the DFT code, with the same PAW files. A threshold shift is the vacuum step of a blank, which is the same stack with a layer of HfO₂, less this stack's.", "check_against_measurements": "This method missed its check: for six elements, differences between mean shifts were 0.32 V off, where 0.25 was allowed and predicting no change gives 0.44. That supports a large change's direction, and not its size. The other quantities are unchecked. No measured shift was compared for Li.", "limits": "There is no silicon channel, gate metal or fixed charge, and the layer was put at the interface by hand. The potentials have no explicit long-range electrostatics. PET-MAD's energies favour large dipoles more than r²SCAN's do, so it probably exaggerates differences between layers. The slab's free faces can set its gap. The melt's height is fixed by an assumed volume for each oxide, which the added thickness mostly repeats.", "note": "This is one small glass. Its step scatters from glass to glass by 0.6 to 1.2 V, depending on the layer, so only the mean of many is a prediction. A state's shares are as the DFT code divides it among the atoms, and another division would give other shares.", "zero_of_the_shifts": "The blank only adds HfO₂ to HfO₂, which should shift nothing, yet its vacuum step lies 0.26 ± 0.05 V from that of the stack with no layer, for an unknown cause. So the zero of these shifts is unsure by about that much, and those from the blank were mostly more negative than the measured ones.", "threshold_shift_of_all_cells_V": {"mean": -0.517, "standard_error": 0.08, "cells": 126, "mean_from_the_stack_with_no_layer": -0.257}, "r2SCAN": {"vacuum_step_hafnia_less_silica_eV": -1.259, "slab_gap_eV": 4.075, "highest_filled_state_shares": {"O": 0.95, "Si": 0.0, "Hf": 0.04, "Ta": 0.0, "Li": 0.0}, "lowest_empty_state_shares": {"O": 0.34, "Si": 0.01, "Hf": 0.05, "Ta": 0.59, "Li": 0.0}, "threshold_shift_V": -0.669, "largest_force_left_eV_per_angstrom": 0.074, "dopants": {"Li": {"effective_coordination_number": 2.74, "oxygen_bond_angstrom": 2.107, "share_of_its_oxygens_on_Si": 0.33, "share_of_its_oxygens_on_Hf": 0.17}, "Ta": {"effective_coordination_number": 4.94, "oxygen_bond_angstrom": 1.929, "share_of_its_oxygens_on_Si": 0.29, "share_of_its_oxygens_on_Hf": 0.42}}, "Si_O_Si_bridges": 43, "oxygens_on_one_Si": 10, "O_O_bonds": 0}, "structure_from_the_learned_potentials": {"cell_angstrom": [10.5, 10.5, 29.0], "elements": "O O O O Si O O Si Si Si O O Si O O O O Si Si O O O O O Si Si O Si O O O O O Si Si Si O Si Si Si Si O O O O O O Si O O O O O O O O O O Si Si Si O O Si O O Si O O O Si O O O O O Hf O O Hf O O O O Hf O O O O O O O Hf O Hf O Hf O O Hf O O Hf Hf Hf Hf O Hf Hf O O Hf O O Hf O O O O O O Hf Hf O Hf O O O O O Hf Hf Hf O O Hf O Hf O O Hf O O O O Ta Ta O O O Li O Ta O O O Ta O O O Li O O Ta Ta O O O", "tags": "101101000001100010010001011001010111111110001101100101011110111010010001211112222122122111112211122211121112211212122121211121121212222212211222111111111111111111111111", "positions_angstrom": [[3.098, 7.193, 9.675], [8.428, 9.501, 7.277], [1.279, 2.384, 9.423], [8.834, 5.878, 18.284], [6.46, 1.243, 5.8], [8.011, 5.44, 13.564], [7.334, 5.438, 5.517], [0.918, 10.482, 6.314], [5.293, 10.36, 8.045], [8.407, 6.592, 5.976], [3.147, 2.494, 5.883], [10.202, 6.089, 12.106], [6.954, 8.162, 11.089], [2.041, 4.934, 5.853], [6.105, 4.55, 7.767], [6.341, 0.931, 7.393], [5.034, 10.351, 9.653], [0.314, 2.493, 8.127], [7.405, 8.448, 7.972], [1.845, 10.337, 9.878], [0.814, 1.424, 7.037], [8.409, 8.034, 5.145], [5.873, 8.886, 7.584], [5.116, 2.832, 9.728], [0.693, 5.272, 6.721], [6.196, 0.315, 10.696], [5.708, 1.443, 11.766], [3.574, 0.929, 5.928], [9.287, 2.164, 8.52], [4.789, 5.288, 9.923], [3.861, 0.274, 7.404], [1.941, 0.672, 15.487], [2.281, 0.068, 5.416], [0.688, 9.484, 9.126], [6.644, 7.503, 16.887], [0.552, 4.844, 11.588], [2.027, 5.88, 14.57], [1.562, 6.705, 9.405], [8.849, 1.034, 9.622], [8.958, 6.582, 12.998], [1.799, 1.309, 10.541], [7.872, 6.982, 7.468], [10.147, 10.115, 5.366], [5.003, 0.852, 5.13], [6.671, 9.648, 11.7], [0.626, 7.991, 9.725], [0.218, 3.897, 7.386], [4.581, 2.528, 11.255], [9.454, 2.183, 13.57], [9.927, 5.966, 5.95], [1.153, 6.205, 7.949], [5.496, 7.463, 11.079], [7.592, 0.254, 5.14], [0.83, 1.378, 11.838], [3.555, 4.084, 7.894], [7.306, 0.645, 9.572], [3.465, 6.324, 12.14], [9.808, 7.344, 14.184], [9.95, 2.195, 12.05], [6.264, 4.364, 6.135], [4.2, 6.56, 10.706], [9.813, 10.255, 9.464], [1.297, 5.382, 10.279], [4.898, 4.13, 8.807], [8.837, 1.458, 11.177], [6.743, 2.852, 5.685], [3.355, 4.049, 6.268], [9.999, 3.654, 11.361], [0.94, 9.397, 7.518], [4.732, 4.597, 5.58], [8.635, 9.6, 5.667], [7.519, 8.324, 9.585], [4.598, 9.61, 22.054], [10.336, 9.658, 18.967], [3.277, 3.116, 17.909], [6.136, 4.495, 19.734], [10.002, 4.347, 17.546], [7.367, 0.864, 23.814], [2.069, 9.608, 21.848], [0.827, 2.61, 23.436], [7.367, 7.866, 23.826], [0.407, 6.111, 16.863], [7.367, 4.359, 23.82], [4.924, 4.364, 23.863], [5.99, 0.747, 17.352], [4.923, 7.858, 23.865], [4.602, 2.612, 22.049], [8.648, 7.852, 20.175], [8.317, 0.88, 20.269], [7.786, 8.244, 17.786], [3.371, 4.286, 20.22], [5.532, 9.966, 18.925], [6.072, 2.611, 23.443], [9.845, 9.61, 22.057], [4.863, 4.474, 18.208], [5.725, 4.354, 16.457], [7.513, 2.792, 19.781], [4.925, 0.863, 23.865], [7.318, 6.119, 21.865], [6.07, 9.61, 23.446], [5.341, 8.5, 16.723], [2.955, 9.254, 17.871], [9.718, 0.866, 18.014], [0.822, 6.111, 23.439], [2.228, 2.61, 19.668], [1.849, 9.653, 19.546], [4.099, 1.002, 16.644], [3.484, 7.861, 22.334], [6.066, 6.112, 23.446], [9.102, 2.739, 18.474], [0.925, 7.493, 19.358], [8.731, 7.862, 22.348], [8.594, 3.886, 16.027], [7.317, 9.612, 21.861], [7.376, 6.155, 19.745], [4.601, 6.113, 22.046], [10.179, 4.364, 23.867], [8.533, 4.433, 20.333], [2.12, 7.864, 23.812], [6.032, 2.398, 18.408], [9.847, 6.114, 22.053], [2.105, 5.95, 19.72], [7.373, 9.487, 19.695], [3.042, 0.806, 20.208], [3.487, 4.362, 22.331], [7.169, 6.712, 15.63], [7.818, 0.183, 18.001], [2.074, 2.613, 21.848], [6.082, 7.812, 20.074], [2.12, 4.358, 23.805], [4.594, 8.036, 18.714], [3.489, 0.861, 22.331], [8.735, 4.363, 22.346], [10.18, 0.862, 23.866], [9.85, 2.614, 22.053], [0.825, 9.608, 23.438], [3.214, 8.012, 20.207], [8.737, 0.862, 22.343], [2.12, 0.859, 23.802], [4.369, 3.7, 12.297], [9.839, 7.709, 18.162], [2.071, 6.117, 21.852], [10.178, 7.859, 23.87], [7.322, 2.617, 21.859], [3.55, 6.139, 18.327], [3.23, 4.854, 13.472], [8.323, 2.26, 15.083], [6.883, 1.033, 15.527], [4.415, 9.798, 14.444], [3.251, 3.349, 14.85], [5.723, 0.598, 13.882], [6.826, 3.209, 14.174], [3.257, 9.847, 15.845], [0.916, 3.267, 16.486], [9.53, 1.199, 16.111], [4.975, 5.648, 14.151], [0.774, 7.223, 15.355], [3.237, 1.682, 11.079], [6.018, 6.43, 18.016], [1.679, 4.215, 12.549], [4.176, 7.805, 13.811], [8.047, 7.545, 12.073], [0.946, 4.345, 19.16], [6.575, 4.958, 14.84], [2.516, 2.384, 16.222], [1.192, 1.269, 18.55], [0.051, 8.566, 16.502], [2.317, 8.341, 15.11]]}, "structure_after_r2SCAN": {"cell_angstrom": [10.5, 10.5, 29.0], "elements": "O O O O Si O O Si Si Si O O Si O O O O Si Si O O O O O Si Si O Si O O O O O Si Si Si O Si Si Si Si O O O O O O Si O O O O O O O O O O Si Si Si O O Si O O Si O O O Si O O O O O Hf O O Hf O O O O Hf O O O O O O O Hf O Hf O Hf O O Hf O O Hf Hf Hf Hf O Hf Hf O O Hf O O Hf O O O O O O Hf Hf O Hf O O O O O Hf Hf Hf O O Hf O Hf O O Hf O O O O Ta Ta O O O Li O Ta O O O Ta O O O Li O O Ta Ta O O O", "tags": "101101000001100010010001011001010111111110001101100101011110111010010001211112222122122111112211122211121112211212122121211121121212222212211222111111111111111111111111", "positions_angstrom": [[3.186, 7.245, 9.602], [8.428, 9.501, 7.277], [1.295, 2.397, 9.411], [9.167, 6.164, 18.358], [6.46, 1.243, 5.8], [8.252, 5.642, 13.656], [7.334, 5.438, 5.517], [0.918, 10.482, 6.314], [5.293, 10.36, 8.045], [8.407, 6.592, 5.976], [3.147, 2.494, 5.883], [10.361, 6.2, 12.097], [7.054, 8.197, 11.077], [2.041, 4.934, 5.853], [6.105, 4.55, 7.767], [6.341, 0.931, 7.393], [5.06, 10.367, 9.656], [0.314, 2.493, 8.127], [7.405, 8.448, 7.972], [1.896, 10.364, 9.869], [0.814, 1.424, 7.037], [8.409, 8.034, 5.145], [5.873, 8.886, 7.584], [5.141, 2.84, 9.727], [0.693, 5.272, 6.721], [6.215, 0.336, 10.704], [5.738, 1.472, 11.775], [3.574, 0.929, 5.928], [9.287, 2.164, 8.52], [4.799, 5.29, 9.911], [3.861, 0.274, 7.404], [2.234, 0.906, 15.638], [2.281, 0.068, 5.416], [0.725, 9.508, 9.135], [6.924, 7.786, 16.946], [0.701, 4.931, 11.623], [2.28, 6.157, 14.535], [1.642, 6.731, 9.379], [8.881, 1.063, 9.657], [9.167, 6.765, 13.006], [1.841, 1.338, 10.531], [7.872, 6.982, 7.468], [10.147, 10.115, 5.366], [5.003, 0.852, 5.13], [6.7, 9.662, 11.691], [0.703, 8.01, 9.728], [0.218, 3.897, 7.386], [4.623, 2.569, 11.264], [9.593, 2.334, 13.58], [9.927, 5.966, 5.95], [1.153, 6.205, 7.949], [5.625, 7.452, 10.995], [7.592, 0.254, 5.14], [0.874, 1.396, 11.832], [3.555, 4.084, 7.894], [7.339, 0.681, 9.607], [3.571, 6.416, 12.094], [10.057, 7.584, 14.129], [10.038, 2.281, 12.043], [6.264, 4.364, 6.135], [4.284, 6.613, 10.646], [9.857, 10.287, 9.504], [1.459, 5.424, 10.3], [4.898, 4.13, 8.807], [8.892, 1.57, 11.188], [6.743, 2.852, 5.685], [3.355, 4.049, 6.268], [10.156, 3.739, 11.369], [0.94, 9.397, 7.518], [4.732, 4.597, 5.58], [8.635, 9.6, 5.667], [7.603, 8.374, 9.571], [4.931, 9.91, 22.143], [10.677, 9.931, 18.995], [3.606, 3.384, 17.994], [6.482, 4.792, 19.81], [10.314, 4.624, 17.614], [7.7, 1.164, 23.902], [2.402, 9.909, 21.937], [1.16, 2.911, 23.525], [7.7, 8.167, 23.914], [0.679, 6.374, 16.836], [7.7, 4.66, 23.909], [5.257, 4.665, 23.951], [6.3, 1.026, 17.473], [5.256, 8.159, 23.954], [4.935, 2.913, 22.138], [8.984, 8.154, 20.24], [8.653, 1.174, 20.363], [8.099, 8.516, 17.816], [3.705, 4.574, 20.302], [5.864, 10.254, 19.046], [6.405, 2.911, 23.531], [10.178, 9.91, 22.146], [5.176, 4.767, 18.311], [5.964, 4.661, 16.531], [7.853, 3.091, 19.866], [5.258, 1.163, 23.954], [7.651, 6.42, 21.954], [6.404, 9.91, 23.535], [5.628, 8.813, 16.832], [3.268, 9.525, 17.982], [10.046, 1.148, 18.056], [1.155, 6.411, 23.527], [2.553, 2.907, 19.745], [2.172, 9.955, 19.633], [4.409, 1.239, 16.744], [3.817, 8.161, 22.422], [6.399, 6.412, 23.535], [9.43, 3.017, 18.552], [1.251, 7.75, 19.36], [9.064, 8.163, 22.436], [8.914, 4.118, 16.103], [7.65, 9.912, 21.95], [7.715, 6.448, 19.824], [4.934, 6.413, 22.135], [10.512, 4.665, 23.956], [8.874, 4.729, 20.417], [2.453, 8.164, 23.901], [6.371, 2.693, 18.492], [10.18, 6.415, 22.142], [2.427, 6.243, 19.809], [7.709, 9.784, 19.794], [3.368, 1.106, 20.296], [3.82, 4.662, 22.419], [7.335, 6.98, 15.655], [8.146, 0.466, 18.1], [2.407, 2.914, 21.937], [6.415, 8.096, 20.181], [2.453, 4.658, 23.894], [4.928, 8.321, 18.832], [3.822, 1.161, 22.42], [9.068, 4.663, 22.434], [10.513, 1.163, 23.954], [10.182, 2.915, 22.142], [1.158, 9.909, 23.526], [3.528, 8.303, 20.303], [9.07, 1.162, 22.431], [2.453, 1.159, 23.89], [4.456, 3.759, 12.302], [10.158, 7.999, 18.181], [2.404, 6.418, 21.941], [10.511, 8.159, 23.958], [7.655, 2.917, 21.948], [3.878, 6.433, 18.434], [3.401, 5.004, 13.467], [8.582, 2.507, 15.161], [7.161, 1.284, 15.643], [4.666, 10.058, 14.518], [3.488, 3.578, 14.921], [5.954, 0.884, 13.984], [7.04, 3.435, 14.285], [3.567, 10.082, 15.958], [1.223, 3.509, 16.605], [9.819, 1.452, 16.163], [5.167, 5.785, 14.108], [1.01, 7.487, 15.337], [3.264, 1.748, 11.088], [6.34, 6.728, 18.107], [1.795, 4.339, 12.648], [4.092, 8.092, 13.866], [8.193, 7.643, 12.052], [1.278, 4.644, 19.222], [6.762, 5.205, 14.873], [2.818, 2.623, 16.33], [1.516, 1.556, 18.645], [0.291, 8.836, 16.482], [2.594, 8.592, 15.19]]}, "run_times": ["melt and quench of 2 cells with the learned potential PET-MAD, 64 runs (168 atoms): 2,199 to 11,601 s each on 4 vCPUs (AMD EPYC, Intel Xeon).", "r²SCAN relaxation, 127 runs (168 atoms): 124 to 690 s each on 16 vCPUs (AMD EPYC, Intel Xeon).", "HSE06 single point, 4 runs (168 atoms): 436 to 1,161 s each on 16 vCPUs (AMD EPYC, Intel Xeon)."]}